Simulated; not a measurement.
{"series": "Capture at the (+2/+1) level of Pb on a cation's site, in several hosts", "what_changes": "the host", "about": "These values are gathered from the members' own records, and the series may have further members that aren't given here. A pair of members is compared in the methods that have both. The methods disagree on it if two put it in opposite orders, each by more than any stated margin, and it's otherwise too close to tell if one is within that margin. Signs are counted likewise. A percentage is null where the mean size is within the margin. Agreement between methods doesn't show that they're right.", "quantities": [{"quantity": "the level above the valence band, in eV", "methods_and_checks": ["DFT, in supercells of 120 to 224 sites, with the screened hybrid HSE06, r²SCAN with 1/ε∞ of exact exchange (DD-r²SCAN), the middle-range hybrid HISS and plain r²SCAN. Each has its own band edges and its own curves, along the line between the two charges' minima. A small v is a vacancy. HSE06's levels passed their lab check, missing 55 measured ones, mostly in Si, Ge and GaN, by 0.13 eV on average (10% of the gap), while HISS's and r²SCAN's failed it. HSE06's differences within a host missed by 0.14 eV, nearly their own mean size, its only three in oxides were about 0.4 eV too shallow, and no gate oxide or silicon nitride was checked."], "members": [{"member": "Pb_Cd in zinc-blende CdTe", "note": "It's outside the gap in r²SCAN.", "HSE06": 0.07, "HISS": 0.2, "r²SCAN": -0.18}, {"member": "Pb_Zn in zinc-blende ZnSe", "HSE06": 0.44, "DD-r²SCAN": 0.52, "HISS": 0.66, "r²SCAN": 0.03}, {"member": "Pb_Zn in wurtzite ZnO", "HSE06": 1.09, "DD-r²SCAN": 1.46, "HISS": 1.65}, {"member": "Pb_Zn in zinc-blende ZnS", "HSE06": 0.66, "DD-r²SCAN": 0.82, "r²SCAN": 0.12}, {"member": "Pb_Mg in rock-salt MgO", "HSE06": 2.95, "DD-r²SCAN": 4.11, "HISS": 3.69, "r²SCAN": 2.1}]}, {"quantity": "the mean of the two charges' relaxation energies, in eV", "methods_and_checks": ["DFT, in supercells of 120 to 224 sites, with the screened hybrid HSE06, r²SCAN with 1/ε∞ of exact exchange (DD-r²SCAN), the middle-range hybrid HISS and plain r²SCAN. Each has its own band edges and its own curves, along the line between the two charges' minima. A small v is a vacancy. These missed their lab check: 20 in HSE06, mostly in GaN, were too large by 0.17 eV on average (53% of their mean), as an offset and not a factor, though changes within a host were good to 28%."], "members": [{"member": "Pb_Cd in zinc-blende CdTe", "HSE06": 0.27, "DD-r²SCAN": 0.27, "HISS": 0.32, "r²SCAN": 0.19}, {"member": "Pb_Zn in zinc-blende ZnSe", "HSE06": 0.39, "DD-r²SCAN": 0.4, "HISS": 0.46, "r²SCAN": 0.31}, {"member": "Pb_Zn in wurtzite ZnO", "HSE06": 0.86, "DD-r²SCAN": 0.93, "HISS": 1.03, "r²SCAN": 0.67}, {"member": "Pb_Zn in zinc-blende ZnS", "HSE06": 0.56, "DD-r²SCAN": 0.58, "HISS": 0.65, "r²SCAN": 0.45}, {"member": "Pb_Mg in rock-salt MgO", "HSE06": 1.45, "DD-r²SCAN": 1.58, "HISS": 1.6}]}, {"quantity": "the classical barrier to capturing an electron, in eV, where the level is in the gap and the curves give one under 2.5", "methods_and_checks": ["DFT, in supercells of 120 to 224 sites, with the screened hybrid HSE06, r²SCAN with 1/ε∞ of exact exchange (DD-r²SCAN), the middle-range hybrid HISS and plain r²SCAN. Each has its own band edges and its own curves, along the line between the two charges' minima. A small v is a vacancy. These missed their lab check: half of 16 in HSE06 were 0.12 to 2.3 eV where the measured activation energy is under 0.09, so a high one doesn't show that the real capture is slow."], "members": [{"member": "Pb_Cd in zinc-blende CdTe", "note": "HSE06's, DD-r²SCAN's and HISS's rest on an extended curve."}, {"member": "Pb_Zn in zinc-blende ZnSe", "note": "HSE06's, HISS's and r²SCAN's rest on an extended curve."}, {"member": "Pb_Zn in wurtzite ZnO", "note": "HSE06's, DD-r²SCAN's, HISS's and r²SCAN's rest on an extended curve.", "r²SCAN": 0.08}, {"member": "Pb_Zn in zinc-blende ZnS", "note": "DD-r²SCAN's and HISS's rest on an extended curve."}, {"member": "Pb_Mg in rock-salt MgO", "note": "DD-r²SCAN's rests on an extended curve."}]}, {"quantity": "the classical barrier to capturing a hole, in eV, where the level is in the gap and the curves give one under 2.5", "methods_and_checks": ["DFT, in supercells of 120 to 224 sites, with the screened hybrid HSE06, r²SCAN with 1/ε∞ of exact exchange (DD-r²SCAN), the middle-range hybrid HISS and plain r²SCAN. Each has its own band edges and its own curves, along the line between the two charges' minima. A small v is a vacancy. These missed their lab check: half of 16 in HSE06 were 0.12 to 2.3 eV where the measured activation energy is under 0.09, so a high one doesn't show that the real capture is slow."], "members": [{"member": "Pb_Cd in zinc-blende CdTe", "HSE06": 0.04, "DD-r²SCAN": 0.02, "HISS": 0.01}, {"member": "Pb_Zn in zinc-blende ZnSe", "HSE06": 0.0, "DD-r²SCAN": 0.02, "HISS": 0.04, "r²SCAN": 0.06}, {"member": "Pb_Zn in wurtzite ZnO", "HSE06": 0.01, "DD-r²SCAN": 0.07, "HISS": 0.09}, {"member": "Pb_Zn in zinc-blende ZnS", "HSE06": 0.01, "DD-r²SCAN": 0.05, "HISS": 0.06, "r²SCAN": 0.06}, {"member": "Pb_Mg in rock-salt MgO"}]}]}